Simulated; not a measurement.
{"formula": "LaMg11Al", "space_group": "C2/m", "property": "optical response and colour of a metal", "method": {"name": "r²SCAN", "program": "dft", "known_error": "In our tests on 21 metals, its reflectance near 633 nm missed the measured one by 4 percentage points in the median, but by 19 to 28 in copper, TiN and AuAl₂, and in an earlier test by 38 in VN."}, "notes": ["The spectrum is that of independent particles, without local fields or spin–orbit coupling. The free electrons' damping isn't calculated, but taken as 0.1 eV. The transitions between bands are smeared by 0.1 eV, and their lifetimes, which would smooth peaks and dips, are left out.", "A reflectance is a flat surface's at normal incidence, and the colour is that of its mirror reflection in daylight. They and ε are means over polarisations. The film is free-standing and has that mean ε, and the sunlight is AM1.5G. The sphere is far smaller than the wavelength, and a value for a range is a mean over photon energy.", "r²SCAN misplaces the f levels of La, so the transitions from or to them are unreliable.", "The lowest plasmon is taken as the first energy at which ε₁ rises through zero with an ε₂ under 2, or under 5 if that zero is sharp. The strongest peak of energy loss can lie far higher. Over 8 eV ε₁ often grazes zero, so the plasmon can be many eV wide, and another zero could have counted. Its energy hasn't been tested against measurement."], "values": {"unscreened_plasma_energy_of_free_electrons_eV": 4.29, "least_unscreened_plasma_energy_over_polarisations_eV": 3.63, "polarisation_of_plasmon_and_onset": "in the direction in which the crystal conducts best", "lowest_plasmon_eV": 11.1, "interband_onset_eV": null, "reflectance_percent": {"450 nm": 76, "550 nm": 76, "633 nm": 78, "650 nm": 78}, "permittivity_at_633_nm": {"ε1": -24, "ε2": 21}, "interband_ε2": {"0.5 eV": 73, "0.75 eV": 68, "1 eV": 64, "1.25 eV": 63, "1.5 eV": 45, "2 eV": 19, "3 eV": 8.0, "5 eV": 1.5}, "plasmonic_quality_−ε1/ε2_at_633_nm": 1.1, "colour_CIELAB": {"L*": 90, "a*": 1, "b*": 1, "C*": 1}, "sunlight_absorbed_by_an_opaque_piece_percent": 24, "daylight_through_a_10_nm_film_percent": 20, "width_of_hyperbolic_range_eV": 0.0, "absorption_of_a_small_sphere_in_water_um2_per_um3": {"400 to 700 nm": 11, "700 to 1350 nm": 2.4}, "mean_interband_ε2_from_800_to_2500_nm": 63}, "structure": {"cell": {"a": 5.833, "b": 14.522, "c": 7.744, "beta": 111.8}, "sites": [["La", "2a", 0, 0, 0], ["Mg", "2c", 0, 0, 0.5], ["Mg", "4e", 0.25, 0.25, 0], ["Mg", "8j", 0.1054, 0.3941, 0.2176], ["Mg", "8j", 0.1805, 0.1743, 0.3564], ["Al", "2d", 0, 0.5, 0.5]], "relaxed_in": "r²SCAN", "starting_structure": "a calculated one from the Materials Project"}, "ground_state": {"method": "r²SCAN", "program": "dft", "energy_above_hull_meV_per_atom": 12, "magnetic_order": "none"}, "notes_on_the_results": {"notes": ["The free electrons' plasma energy is 4.29 eV (5.3 at 4° from a, 3.7 along b and 3.6 nearly perpendicular to the ab plane). The plasmon is given for light polarised in the direction in which the crystal conducts best. With the transitions between bands, the lowest plasmon lies at 11.10 eV, where that polarisation's ε₁ rises through zero and ε₂, with the free electrons' part, is 0.09.", "For light polarised in the direction in which the crystal conducts best, the ε₂ of the transitions between bands is already over 1 at 0.3 eV, the lowest energy that is looked at, so no onset is given. A clear window, in which it stays under 1 just above the plasmon, is looked for only where the plasmon lies under 5 eV.", "At 633 nm, depending on the polarisation, the reflectance runs from 77 to 80%, a contrast of 3 points.", "The absorption of a small sphere of it in water has no strong, clear peak between 0.5 and 5 eV, but rises to 217 μm² per μm³ by 5 eV. The sphere's plasmon needs ε₁ near −3.5 and a small ε₂.", "From 0.47 eV to 1.11 eV, ε₁ is negative for one polarisation and positive for another. But to count as hyperbolic it has to be larger in size than ε₂ in both, and no such range is 0.05 eV wide. Within that stretch it comes nearest at 0.60 eV, where ε is −53 + 69i at 5° from a and 12 + 80i nearly perpendicular to the ab plane."]}, "run_times": {"this_property": ["r²SCAN single point with independent-particle optics (13 atoms, 240 k-points, 162 bands, k·p interpolation between the k-points): 75 s on 16 vCPUs (AMD EPYC)."]}}